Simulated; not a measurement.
{"formula": "Mg3Rh2Al7", "space_group": "C2/c", "property": "relaxed structure and formation energy", "method": {"name": "r²SCAN", "program": "dft", "known_error": "On alloys and other crystals with few anions or none in our tests, it missed measured formation enthalpies by 0.05 eV per atom and volumes by 1.5% on average. Its competing phases and elements may have used any of our builds. Put on one zero, their energies agreed within 0.13 meV per atom in nine of ten, but about one magnetic run in fifty ended in another state."}, "notes": ["The hull is built from a list of measured and predicted phases of these elements, in the same method. Most of those were relaxed by a learned potential and then loosely by DFT, which in a few left the potential's cell as it was.", "In our tests the cohesive energies of 22 transition metals missed by 0.4 eV per atom on average, and a compound carries its elements' errors in proportion.", "The states at the Fermi level are averaged over about 0.1 eV.", "A label such as Mg1 counts that element's sites, in the structure's order.", "The formation energy is relative to hcp Mg, fcc Rh and fcc Al.", "Our list of phases has no other structure of this formula, so none was compared."], "structure": {"cell": {"a": 9.269, "b": 9.481, "c": 9.71, "beta": 93.78}, "sites": [["Mg", "4e", 0, 0.1429, 0.25], ["Mg", "8f", 0.1998, 0.442, 0.3073], ["Rh", "8f", 0.2459, 0.2773, 0.8489], ["Al", "4e", 0, 0.7606, 0.25], ["Al", "8f", 0.0733, 0.3764, 0.0158], ["Al", "8f", 0.1189, 0.0743, 0.9708], ["Al", "8f", 0.2138, 0.3416, 0.5968]], "relaxed_in": "r²SCAN", "before_relaxation": {"source": "a guess, made by putting other elements into a known structure and scaling its cell", "space_group": "C2/c", "cell": {"a": 9.199, "b": 9.601, "c": 9.498, "beta": 93.75}, "sites": [["Mg", "4e", 0, 0.152, 0.25], ["Mg", "8f", 0.1957, 0.4463, 0.3038], ["Rh", "8f", 0.2423, 0.2739, 0.8555], ["Al", "4e", 0, 0.7688, 0.25], ["Al", "8f", 0.0663, 0.3722, 0.0177], ["Al", "8f", 0.1227, 0.0682, 0.9727], ["Al", "8f", 0.2222, 0.333, 0.602]]}}, "values": {"formation_energy_eV_per_atom": -0.44, "energy_above_hull_meV_per_atom": 33, "cohesive_energy_eV_per_atom": 3.87, "band_gap_eV": 0.0, "states_at_fermi_level_per_eV_per_atom": 0.3, "unenhanced_sommerfeld_coefficient_mJ_per_K2_per_mol_of_atoms": 0.7, "density_g_per_cm3": 3.65, "volume_Å3_per_atom": 17.74, "magnetic_order": "none", "dimensions_of_bonding": 3, "is_polar": false, "nearest_neighbours_Å": {"Rh–Al": 2.44, "Mg–Rh": 2.64}, "neighbours": {"Mg1": "2 Rh at 2.71 Å, 8 Al at 2.96 to 3.28 Å and 4 Mg (2 at 3.41 and 2 at 3.45 Å)", "Mg2": "2 Rh at 2.64 and 2.72 Å, 9 Al at 2.90 to 3.35 Å and 2 Mg at 3.41 and 3.45 Å", "Rh": "6 Al at 2.44 to 2.58 Å, 3 Mg (1 at 2.64, 1 at 2.71 and 1 at 2.72 Å) and 1 Rh at 2.97 Å", "Al1": "2 Rh at 2.44 Å (163° apart), 6 Al (2 at 2.73, 2 at 2.82 and 2 at 2.93 Å) and 2 Mg at 3.35 Å", "Al2": "2 Rh at 2.52 and 2.53 Å, 6 Al at 2.72 to 3.05 Å and 4 Mg at 2.96 to 3.28 Å", "Al3": "2 Rh at 2.51 and 2.58 Å, 5 Al at 2.71 to 2.93 Å and 4 Mg at 2.93 to 3.28 Å", "Al4": "1 Rh at 2.52 Å, 5 Al at 2.68 to 3.05 Å and 4 Mg (1 at 2.90, 1 at 2.94 and 2 at 2.96 Å)"}, "lowest_mixture_of_other_formulas": [{"formula": "Rh2Al5", "space_group": "P6_3/mmc", "share_of_atoms": 0.583, "formation_energy_eV_per_atom": -0.797, "structure_is_from": "the Materials Project"}, {"formula": "Mg3Al2", "space_group": "P4_132", "share_of_atoms": 0.417, "formation_energy_eV_per_atom": -0.018, "structure_is_from": "OQMD"}], "energy_above_that_mixture_meV_per_atom": 33}, "notes_on_the_results": {"notes": ["DFT reaches this structure both by itself and after a learned potential has taken the relaxation's first steps. No distortion of lower symmetry was looked for, except any that an order of spins or orbitals brings, so the crystal may be unstable against one.", "No lower state came from starting with parallel or opposed spins."]}, "run_times": {"relaxation_and_ground_state": ["The learned potential PET-MAD, first guess at the structure, which DFT may not use (24 atoms): 20 s on 4 vCPUs (AMD EPYC).", "r²SCAN single point (24 atoms, 24 k-points, spin-polarised): 36 s on 4 vCPUs (AMD EPYC).", "r²SCAN single point, 10 runs: from 7 s (24 atoms, 96 k-points, light settings) to 27 s (48 atoms, 48 k-points, spin-polarised, light settings) on 16 vCPUs (AMD EPYC), summing to 3.0 min.", "r²SCAN relaxation, 2 runs (24 atoms): 11 s (36 k-points, 5 steps) and 20 s (96 k-points, 6 steps) on 16 vCPUs (AMD EPYC).", "r²SCAN single point with band energies (24 atoms, 108 k-points, bands at 161 k-points): 22 s on 16 vCPUs (Intel Xeon).", "Together these used 67 vCPU-minutes."]}}